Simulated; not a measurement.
{"formula": "Na2TcH9", "space_group": "P-62m", "property": "spin–orbit splittings at the band edges", "method": {"name": "r²SCAN with spin–orbit coupling", "program": "dft", "known_error": "In our tests on 11 semiconductors with no atom heavier than tellurium, r²SCAN's split-off energies were typically 5% under the measured ones (in Carrier and Wei, arXiv:cond-mat/0403409), while its gaps are usually too narrow, and its spin splittings have had only one test against measurement (Sakano et al., arXiv:1205.3005)."}, "notes": ["The bands, and so the gap, were made self-consistent with spin–orbit coupling, with no atom moved.", "The remaining notes are on the crystal's structure and ground state.", "The gap in r²SCAN is typically 20 to 30% too narrow, by our tests."], "structure": {"cell": {"a": 8.637, "c": 5.068}, "sites": [["Na", "3f", 0.3992, 0, 0], ["Na", "3g", 0.7341, 0, 0.5], ["Tc", "1a", 0, 0, 0], ["Tc", "2d", "1/3", "2/3", 0.5], ["H", "3f", 0.8092, 0, 0], ["H", "6i", 0.1386, 0, 0.2319], ["H", "6k", 0.1394, 0.4805, 0.5], ["H", "12l", 0.2007, 0.673, 0.2626]], "relaxed_in": "r²SCAN", "starting_structure": "a guess, made by putting other elements into another crystal's structure, and relaxing or resizing it with learned potentials"}, "values": {"r²SCAN_gap_without_the_coupling_eV": 4.9, "r²SCAN_gap_with_the_coupling_eV": 4.9, "valence_top_at": "H", "conduction_bottom_at": "H", "valence_spin_splitting_meV": 0, "conduction_spin_splitting_meV": 0}, "ground_state": {"method": "r²SCAN", "program": "dft", "energy_above_hull_meV_per_atom": 0, "magnetic_order": "none"}, "notes_on_the_results": {"notes": ["Without the coupling, neither edge is a threefold level that lies clear of the other bands, so no split-off energy is given.", "Spins at the valence edge: the band's two branches lie within 1 meV of each other. The edge is a valley away from the k-points at which time reversal makes them meet, so it has no linear coefficient.", "Spins at the conduction edge: the band's two branches lie within 1 meV of each other. The edge is a valley away from the k-points at which time reversal makes them meet, so it has no linear coefficient."]}, "run_times": {"this_property": ["r²SCAN+SOC single point with band energies (36 atoms, 45 k-points, with a search for the band edges over many further k-points): 42 s on 16 vCPUs (Intel Xeon)."]}}